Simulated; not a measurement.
{"formula": "Mg2AgAu4Zn", "space_group": "P4/mmm", "property": "orbital make-up of the electronic states", "method": {"name": "r²SCAN, with Löwdin's projections of the states", "program": "our DFT code", "known_error": "In our tests on 61 crystals, our DFT code and VASP agreed within 0.05 eV on a centre and 1 point on a share nine times in ten, but another choice of orbitals often changes a share by 10 to 60% of itself, and typically moves a centre by 0.1 eV, or by 0.3 for an early metal's d and 0.7 for a metal's p."}, "notes": ["Our DFT code projects the states on free atoms' orbitals, made orthogonal by Löwdin's method, and our own script averages over energy, so counts and shares are approximate.", "A shell's centre is the mean energy of the middle 80% of its filled states, over all its element's atoms, and its marks are the means around their 10% and 90% points. Its count includes its share of the bonds, so a formally empty shell has one too.", "In our tests against measurement (in arXiv:1505.05245 and arXiv:2007.11150), r²SCAN put the d states of Zn and Cd 1.6 to 3.2 eV too high.", "Energies are from the Fermi level, and states are counted down to −12 eV, or −17 for Zn 3d. A shell may have gaps between its marks, so its centre is a mean and needn't be a level. Weight in a distant band can pull a mark far out, and the centre too.", "Densities of states are of both spins, and are converged to about 5%, except beside narrow peaks and in dips. Those at the Fermi level are averaged over about 0.1 eV, so beside a steep edge they take in its tail.", "These states are calculated without spin–orbit coupling, which would split Au 5d."], "caution": "Some of these results are doubtful; see the notes after them.", "values": {"filled_shells": {"Ag 4d": {"electrons_per_atom": 9.9, "centre_eV": -4.85, "lower_mark_eV": -6.2, "upper_mark_eV": -3.4}, "Au 5d": {"electrons_per_atom": 9.8, "centre_eV": -4.88, "lower_mark_eV": -6.3, "upper_mark_eV": -3.5}, "Zn 3d": {"electrons_per_atom": 10.0, "centre_eV": -7.74, "lower_mark_eV": -7.9, "upper_mark_eV": -6.7}}, "states_at_the_fermi_level_per_eV_per_atom": 0.25, "mean_states_per_eV_per_atom_in_ranges_from_the_fermi_level": {"−1.5 to 0 eV": 0.27, "−0.3 to 0 eV": 0.27, "0 to 0.3 eV": 0.24, "0 to 1.5 eV": 0.24}, "shares_at_the_fermi_level_percent": {"Au 5d": 10, "Ag 4d": 2, "the rest": 88}, "states_at_the_fermi_level_per_eV_per_atom_of_its_element": {"Ag 4d": 0.039, "Au 5d": 0.052, "Zn 3d": 0.005}}, "structure": {"cell": {"a": 4.415, "c": 6.95}, "sites": [["Mg", "1a", 0, 0, 0], ["Mg", "1d", 0.5, 0.5, 0.5], ["Ag", "1b", 0, 0, 0.5], ["Au", "4i", 0, 0.5, 0.2355], ["Zn", "1c", 0.5, 0.5, 0]], "relaxed_in": "r²SCAN", "starting_structure": "a calculated one from the Open Quantum Materials Database"}, "ground_state": {"method": "r²SCAN", "program": "our DFT code", "energy_above_hull_meV_per_atom": 4, "magnetic_order": "none"}, "notes_on_the_results": {"notes": ["Within 1.5 eV of the Fermi level the density of states, per eV and atom and averaged over about 0.1 eV, is highest (0.28) at −1.00 eV. Within 1.5 eV of the Fermi level it is lowest (0.23) at +0.30 eV.", "The rest of the states lies in shells that aren't named, such as most elements' outer s, or in no orbital, as between the atoms. At the Fermi level it is so large that the named shells are a poor description. Most metals' empty p shells aren't projected on, so their neighbours' counts and shares take in part of that weight."]}, "run_times": {"this_property": ["Our DFT code, r²SCAN single point with density of states (8 atoms, 320 k-points, 2,250-point k-mesh for the density of states): 14 s on 16 vCPUs (AMD EPYC)."]}}